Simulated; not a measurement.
{"formula": "PrN", "space_group": "Fm-3m", "property": "shifts of the vibrations at Γ with pressure", "method": {"name": "harmonic modes at Γ, from force constants by perturbation theory in r²SCAN, in cells with 1% less and more volume, with the shape and atoms relaxed", "program": "Our DFT code, with our own scripts for the modes and their slopes", "known_error": "In our tests on 14 insulators without moments, half of 62 measured slopes, all under 10 cm⁻¹ per GPa, were met within 0.4, and nine in ten within 1.1."}, "notes": ["In our runs in r²SCAN the transverse optical mode of such rare-earth nitrides was soft, and imaginary in LaN, NdN and SmN, whose measured structures are cubic. Other calculations also find cubic LaN unstable at 0 K, but stable at 500 K (Chen et al., arXiv:2104.12879). So the real mode may be much stiffer at room temperature, and any value that rests on it is doubtful.", "A line whose frequency is imaginary or zero is given no shift.", "Polar modes are taken at their transverse frequencies.", "A negative frequency is an imaginary one.", "The k-points can move a metal's low modes far: in our tests a denser mesh raised one by half in one metal, and made a large imaginary one real in another.", "Our tests of these vibrations against measurement had no crystal with a partly filled 4f shell in the core.", "The remaining notes are on the crystal's structure and ground state.", "Pr is calculated as trivalent, with its 4f electrons held in the core, so their moment and levels are left out. Its PAW file is pslibrary's, regenerated with an added f projector that was set by agreement with VASP."], "caution": "Some of these results are doubtful; see the notes after them.", "structure": {"cell": {"a": 5.216}, "sites": [["Pr", "4a", 0, 0, 0], ["N", "4b", 0.5, 0.5, 0.5]], "relaxed_in": "r²SCAN", "starting_structure": "a measured one from the Crystallography Open Database"}, "values": {"highest_mode_slope_cm-1_per_GPa": null, "highest_mode_gruneisen_parameter": null, "least_gruneisen_parameter_of_modes_from_50_cm-1": null, "modes": [{"frequency_cm-1": -154, "symmetry": "T1u", "allowed_in": "infrared", "gruneisen_parameter": null, "slope_cm-1_per_GPa": null, "kinetic_energy_and_motion": "N 91%"}], "bulk_modulus_GPa": 142}, "ground_state": {"method": "r²SCAN", "program": "our DFT code", "energy_above_hull_meV_per_atom": 0, "magnetic_order_without_4f_moments": "none"}, "notes_on_the_results": {"notes": ["In frozen waves, with the same functional and other k-points, the mode nearest to the one at 154i cm⁻¹ lies at 142i, so that frequency is doubtful.", "An imaginary frequency means that in r²SCAN the crystal would distort along that vibration. Moving the atoms along the vibration at 154i cm⁻¹ would lower the space group to I4mm, R3m or Imm2, or further, depending on how its components are combined.", "No shift counts as a value, since the structure is unstable as calculated.", "Its harmonic spectrum, by frozen waves, has a mode of 142i cm⁻¹ at Γ, so the crystal may distort at 0 K, and all of this is for the undistorted structure.", "The remaining notes are on the crystal's structure and ground state.", "In r²SCAN, a gap as narrow as this crystal's is often half the real one, or less."]}, "run_times": {"this_property": ["Our DFT code, r²SCAN relaxation in a fixed cell, 3 runs (2 atoms, 18×18×18 k-mesh, 1 step): 7 to 9 s each on 4 vCPUs (AMD EPYC), summing to 24 s.", "Our DFT code, r²SCAN DFPT Γ-point phonons with their ground state, 3 runs (2 atoms, 18×18×18 k-mesh): 20 to 22 s each on 16 vCPUs (Intel Xeon), summing to 64 s.", "Together these used 19 vCPU-minutes."]}}